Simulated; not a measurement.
{"formula": "AgAlTeSe", "space_group": "I2_12_12_1", "property": "point defect", "of": {"defect": "Si on Al's site"}, "method": {"name": "DD-RSH-CAM supercell at one k-point, with the atoms held where r²SCAN+rVV10 left them after a search in PBEsol, and corrected for its size", "program": "VASP 6.6.1, with our DFT code for the band gap and the permittivities, and pydefect 0.10.1 for the correction", "known_error": "Seventeen donors' levels were 0.19 eV from measured ones on average, but the six deeper than 0.1 eV were 0.4 off and the worst 1.7."}, "notes": ["Charges from +1 to −1 were calculated, in a supercell of 48 atoms whose images lie 11.4 Å apart. There, at one mean-value k-point, away from Γ, VASP relaxed twelve defect structures with PBEsol, and then, with r²SCAN+rVV10, the best at each charge that the defect held. A relaxation stops, often at its first step in the second functional, once it is predicted to gain under 4 meV more in the first or 8 meV in the second, and that gain is counted. One that runs out of steps may have up to 50 meV left. The size correction (after Kumagai and Oba) uses a static permittivity of 8.8 to 9.2 by axis.", "Only the nearest neighbours are listed, so longer bonds may be left out.", "The remaining notes are on the crystal's structure and ground state.", "r²SCAN+rVV10 puts Cu's and Ag's filled d levels too high, so such a compound's gap is typically 0.6 to 1.1 eV too narrow, and can close.", "With spin–orbit coupling a gap in r²SCAN+rVV10 is usually too narrow, so it needn't be nearer the real one than the gap without."], "values": {"host_band_gap_eV": 2.51, "stable_charges": [1, -1], "further_charges_may_be_stable": true, "transition_levels": [{"charges": "+1/-1", "above_valence_band_eV": 2.07, "below_conduction_band_eV": 0.44}]}, "structure": {"cell": {"a": 6.078, "b": 6.281, "c": 11.382}, "sites": [["Ag", "4c", 0, 0.25, 0.1107], ["Al", "4c", 0, 0.25, 0.6164], ["Te", "4a", 0.7328, 0, 0.25], ["Se", "4b", 0.25, 0.9593, 0]], "relaxed_in": "r²SCAN+rVV10", "starting_structure": "a calculated one, made by putting other elements into a structure from the Materials Project or the Crystallography Open Database and relaxing it with the learned potential PET-OMat"}, "ground_state": {"method": "r²SCAN+rVV10", "program": "our DFT code", "energy_above_hull_meV_per_atom": 27, "magnetic_order": "none"}, "notes_on_the_results": {"notes": ["VASP then ran DD-RSH-CAM on three of the defect's structures and on the perfect cell, with the atoms held. Those are the states that were stable in r²SCAN or might become so, and the hybrid hasn't tested any other charge. The valence-band top is the perfect cell's highest level, moved by r²SCAN's step from its k-point to the true top, and the gap of 2.5 eV is DD-RSH-CAM's by our DFT code. These values leave out spin–orbit coupling, which narrows the ground state's gap by 0.14 eV. DD-RSH-CAM's share of exact exchange falls from 100% at short range to 14% at long range, which is the inverse of the crystal's electronic permittivity, and is half way between at 0.4 Å.", "As the Fermi level rises through the gap, the defect's charge goes from +1 to −1. (+1/−1) lies 2.07 eV above the valence-band top and 0.44 eV below the conduction-band bottom. It takes more than one electron at once, but there the charge 0 lies 0.09 eV higher, so near that a negative U isn't shown.", "Counting from the valence-band top, the study from r²SCAN+rVV10's energies, in HSE06's gap of 2.1 eV, has (+1/−1) at 1.71 eV. That puts (+1/−1) 0.35 eV below HSE06's conduction-band bottom.", "At a charge of +1, it has 2 Se at 2.32 Å and 2 Te at 2.53 Å, where Al had 2 Se at 2.41 Å and 2 Te at 2.60 Å. At a charge of −1, it has 1 Se at 2.47 Å, 2 Te at 2.69 Å and 1 Ag at 2.85 Å, where Al had 2 Se at 2.41 Å and 2 Te at 2.60 Å (of which 1 Se is now 4.07 Å away), and lies 1.9 Å off the site."]}, "run_times": {"this_property": ["Our DFT code, r²SCAN DFPT permittivity and Born charges with their ground state (8 atoms, 72 k-points, further k-points of its own for the field's response): 24 s on 16 vCPUs (AMD EPYC).", "Our DFT code, RPA@r²SCAN dielectric matrix at one q-point with its ground state (8 atoms, 4 k-points, 906 empty bands, 150 eV screening cutoff): 24 s on 16 vCPUs (AMD EPYC).", "Our DFT code, DD-RSH-CAM single point (8 atoms, 48 k-points): 49 s on 16 vCPUs (AMD EPYC).", "Our DFT code, DD-RSH-CAM's screened stand-in single point with band energies (8 atoms, 48 k-points, bands at 3 k-points): 90 s on 16 vCPUs (AMD EPYC).", "Our DFT code, r²SCAN single point, 2 runs (8 atoms): 12 s (48 k-points) and 19 s (180 k-points) on 4 vCPUs (AMD EPYC).", "Our DFT code, r²SCAN single point with band energies, 2 runs (8 atoms, 48 k-points): 9 s (bands at 4 k-points) and 21 s (bands at 76 k-points) on 4 vCPUs (AMD EPYC).", "Our DFT code, HSE06 single point with band energies (8 atoms, 48 k-points, bands at 2 k-points): 57 s on 16 vCPUs (AMD EPYC).", "Our DFT code, r²SCAN single point with band energies (8 atoms, 5×5×5 k-mesh, bands at 4 k-points): 12 s on 4 vCPUs (AMD EPYC).", "Our DFT code, r²SCAN DFPT Γ-point phonons, permittivity and Born charges with their ground state (8 atoms, 72 k-points, 6×6×6 k-mesh for the density and further k-points of its own for the field's response): 56 s on 16 vCPUs (AMD EPYC).", "pydefect, finite-size charge corrections, 16 runs: 2 to 3 s each on 4 vCPUs (Intel Xeon), summing to 37 s.", "Its runs, timed or not, include those on the perfect crystal, and the semilocal search for the defect's structures."]}}